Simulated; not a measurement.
{"step": "CHNH2* → CHNH* + H*", "face": "Mo(321)", "about": "Part of a network of reactions for the thermal atomic layer deposition of Mo on itself. The slab was cut from the crystal at rev-vdW-DF2's lattice (a = 3.149 Å), and is 8.2 Å thick, with its lowest 45% of atoms held. It has narrow (110) terraces, between close-packed steps. In rev-vdW-DF2's tests of this slab with Cl, CO and an adatom, a finer k-mesh than the energies' moved an energy of adsorption by up to 0.02 eV (0.9%), a wider cell (where the site was the same) by 0.010 eV (0.5%), and more held layers by 0.007 eV (0.4%), where the percentages are of those energies' mean size.", "method": "Plane-wave PAW DFT in our DFT code. rev-vdW-DF2 made the structures and vibrations, from starts that learned potentials proposed, and r²SCAN+rVV10, optB88-vdW and RPBE are single points on those structures. optB88-vdW is close kin to rev-vdW-DF2, so their agreement shows little, and RPBE has no dispersion, so it binds large fragments too weakly. A star marks what is adsorbed. Each fragment is alone in its cell on a clean face, where a film that grows is crowded and rough. Energies are electronic, with no zero-point energy unless they say so. The slab is Mo66, with its lowest 30 atoms held, in a cell of 1.11 nm² by 25 Å, with a dipole correction. Its k-mesh is 2×2 shifted for structures and 3×3 for energies, which are extrapolated from a Gaussian smearing of 0.2 eV. Each energy had a search for lower electronic states. rev-vdW-DF2's also tested for a magnet, and the other methods have spin only where it found one. Wavenumbers are with the slab held still, so by the reduced mass the stretch of a bond to one of its atoms is too low, by up to about half where that atom is much the lighter. Reactants and products are each at their lowest found, and apart, from runs that aren't among those timed here. Atoms count as bonded within 1.22 times the sum of their covalent radii plus 0.1 Å, and hollows of different stacking aren't told apart.", "search": "The learned potential PET-MAD began 18 scans and 40 guesses with the bonds half made, and refined the lowest, which it also tried at 24 other places. Another learned potential climbed from 32 copies of the lowest tops. DFT tried 4 of the lowest paths, and a lower one may exist. Moves between sites and conformers are taken to be faster than the step. One calculator jumped between all these structures, which is the likely cause of any warning on its trajectory's energy.", "known_errors": ["Against 15 barriers of small molecules on Ru, Rh, Ir and NiAl, derived from measurements (three are those of functionals that match molecular beams, one of them RPBE), the mean absolute error was 0.41 eV (46% of the mean size) in rev-vdW-DF2, 0.50 (55%) in r²SCAN+rVV10, 0.35 (39%) in optB88-vdW and 0.16 (18%) in RPBE. On average rev-vdW-DF2 put the 7 from the gas 0.56 eV (77%) too low, the 5 splittings on the surface 0.29 eV (31%) too low and the 3 recombinations 0.28 eV (22%) too high. In rev-vdW-DF2, 29 differences between them of over 0.2 eV (0.87 on average) were 58% off, and 86% had the right sign. So rev-vdW-DF2 missed our pass mark (0.2 eV and 25%, with differences under 50% off and 85% right in sign). RPBE met it. Trends between faces are barely tested. No measured case had a halogen, a precursor or a large ligand, or was on Mo or a silicide.", "A random 162 steps were searched again on PET-MAD alone, about three times as hard and from another seed. In rev-vdW-DF2 its top was over 0.1 eV lower (about 14% of a typical barrier) in 24, and that much higher in 11. Only 10 of the lower ones were converged saddles that lead to the products, and those were at most 0.5 eV lower.", "As a test of the program alone, VASP made r²SCAN+rVV10 single points on the same structures for 1099 steps of smaller fragments without spin. Its barriers differed from our DFT code's by a mean 0.004 eV (0.6% of their mean size), and by at most 0.03."], "outcome": "The top is a saddle that was converged on DFT's forces, with a negative curvature along its mode. DFT relaxations from its two sides gave the structures before and after it. Those could stop at 0.05 eV/Å, so either may be a shelf and no true minimum.", "top_above_the_reactants_eV": {"rev-vdW-DF2": 0.77, "r²SCAN+rVV10": 0.79, "optB88-vdW": 0.85, "RPBE": 1.0, "range": "0.23 eV, 27% of their mean size (0.08 eV without RPBE)"}, "reaction_energy_eV": {"rev-vdW-DF2": -1.09, "r²SCAN+rVV10": -1.26, "optB88-vdW": -1.04, "RPBE": -0.89, "range": "0.37 eV, 35% of their mean size (0.22 eV without RPBE)", "signs": "agree"}, "rates": {"about": "By transition-state theory, at kT/h over the highest in free energy of the top and the two sides, with no tunnelling, diffusion or count of equivalent paths. Where two fragments meet, a constant is per site, and is to be multiplied by both coverages. The adsorbate's atoms vibrate harmonically on a rigid slab, with imaginary modes and those under 50 cm⁻¹ raised to that, which understates the entropy of what is loosely bound.", "°C": [200, 300, 400], "forward": {"rev-vdW-DF2_zero_point_change_to_the_top_eV": -0.19, "rev-vdW-DF2_prefactor_over_the_top_at_300_°C_per_s": "3.5e+12", "log10_rate_constant_per_s": {"rev-vdW-DF2": [6.4, 7.5, 8.3], "r²SCAN+rVV10": [6.1, 7.3, 8.1], "optB88-vdW": [5.5, 6.8, 7.7], "RPBE": [3.9, 5.5, 6.6], "range": [2.5, 2.0, 1.7], "range_without_RPBE": [0.9, 0.7, 0.6]}}, "backward": {"rev-vdW-DF2_zero_point_change_to_the_top_eV": -0.04, "rev-vdW-DF2_prefactor_over_the_top_at_300_°C_per_s": "6.1e+12", "log10_rate_constant_per_s": {"rev-vdW-DF2": [-6.7, -3.2, -0.8], "r²SCAN+rVV10": [-8.7, -4.9, -2.3], "optB88-vdW": [-7.0, -3.5, -1.1], "RPBE": [-7.0, -3.5, -1.1], "range": [2.0, 1.7, 1.5], "range_without_RPBE": [2.0, 1.7, 1.5]}}}, "in_rev-vdW-DF2": {"apart": {"CHNH2*": "C to 2 Mo; N to 1 Mo", "CHNH*": "C to 3 Mo; N to 3 Mo", "H*": "H to 2 Mo"}, "along_the_path": {"before": {"eV_against_the_top_on_the_structures_mesh": -0.73, "parting_N3–H4_Å": 1.02, "bonded": "C to 2 Mo; N to 1 Mo"}, "top": {"eV_against_the_top_on_the_structures_mesh": 0.0, "parting_N3–H4_Å": 1.31, "bonded": "C to 2 Mo; N to 2 Mo; H to 1 Mo"}, "after": {"eV_against_the_top_on_the_structures_mesh": -0.84, "parting_N3–H4_Å": 2.15, "bonded": "C to 2 Mo; N to 2 Mo; H to 3 Mo"}}, "at_the_top": {"bonds_to_the_slab_Å": {"C1–Mo(s)": [2.09, 2.27], "N3–Mo(s)": [2.19, 2.4], "H4–Mo(s)": [2.02]}, "own_bonds_Å": {"C1–H2": 1.1, "C1–N3": 1.41, "N3–H4": 1.31, "N3–H5": 1.03}, "bader_charge_e": -0.86, "bader_charges_e": {"C1": -0.18, "H2": 0.04, "N3": -1.13, "H4": 0.04, "H5": 0.37}, "work_function_eV": {"clean": 4.45, "with_it": 4.26}, "d_band_centre_of_the_bonded_atoms_when_clean_eV": -0.18, "largest_move_of_a_slab_atom_Å": 0.13, "wavenumbers_cm-1": "1209i 215 270 277 412 513 632 694 911 1053 1089 1179 1340 2969 3278", "structure_Å": "C1 0.00 0.00 1.50; H2 -0.15 -0.08 2.59; N3 0.12 1.31 0.99; H4 1.23 1.69 0.40; H5 -0.08 2.12 1.60; Mo(s) -1.71 0.50 0.08; Mo(s) 0.38 -1.47 0.06; Mo(s) 0.40 1.24 -1.39"}}, "run_times": ["a search for a fragment's poses with the learned potential PET-MAD (71 atoms): 91 s on 16 vCPUs (AMD EPYC).", "a search for a step's saddles with the learned potential PET-MAD (71 atoms): 770 s on 16 vCPUs (AMD EPYC).", "rev-vdW-DF2 search for a saddle and its ends in our DFT code, with the learned potential PET-MAD choosing the steps, 2 runs (71 atoms): 511 to 2,589 s each on 16 vCPUs (Intel Xeon).", "rev-vdW-DF2 relaxation of a slab in our DFT code (66 atoms): 29 s on 16 vCPUs (AMD EPYC).", "rev-vdW-DF2 single point on a slab in our DFT code, with a search for lower electronic states, 3 runs (66 to 71 atoms): 16 to 667 s each on 16 vCPUs (AMD EPYC).", "r²SCAN+rVV10 single point on a slab in our DFT code, with a search for lower electronic states, 2 runs (66 to 71 atoms): 117 to 187 s each on 16 vCPUs (AMD EPYC).", "optB88-vdW single point on a slab in our DFT code, with a search for lower electronic states, 2 runs (66 to 71 atoms): 36 to 76 s each on 16 vCPUs (AMD EPYC).", "RPBE single point on a slab in our DFT code, with a search for lower electronic states, 2 runs (66 to 71 atoms): 34 to 88 s each on 16 vCPUs (AMD EPYC, Intel Xeon).", "searches for saddles and their ends with a learned potential, and not DFT (71 atoms): 16 s on one shared H100.", "rev-vdW-DF2 force constants of an adsorbate by finite differences in our DFT code (71 atoms): 626 s on 16 vCPUs (AMD EPYC)."]}